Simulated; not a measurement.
{"formula": "BaIBr", "space_group": "Pnma", "property": "lattice thermal conductivity", "of": {"temperature_K": 300}, "method": {"name": "the phonons' Boltzmann equation with three-phonon, four-phonon and isotope scattering, and wave-like tunnelling between branches, on forces from r²SCAN+rVV10", "program": "The DFT code, phono3py 4.13 and FourPhonon 1.3, with our own scripts for the force constants", "known_error": "In our test of r²SCAN near 300 K on 44 crystals that are bonded in three dimensions, it lay typically 13% above single crystals' measured values and 50% above polycrystals', and one in ten was off by a factor of 2."}, "notes": ["I and Br are ordered here on sites with like surroundings, over which a real sample may mix them at random. The conductivity is the ordered model's. Scattering by disorder is left out, so the disordered alloy's may be several times lower, above all where it mixes unlike masses.", "The conductivity is a mean over directions, for the perfect lattice as it is at 0 K, whether or not that survives to this temperature.", "The force constants were fitted to the forces in 118 randomly displaced supercells, with Born charges found by perturbation theory with r²SCAN.", "The strongest bonds set the cubic forces' share, which says little of a loosely held atom.", "The carriers' medians are weighted by the heat that each mode carries, and that of the free path needn't be the product of the other two. These medians follow whichever modes still carry the heat, so more scattering can raise them.", "Branches are counted from the lowest at each wavevector.", "The phonons' mesh has 637 wavevectors, and a listed mode's share of the heat is that of all its equivalent wavevectors together. The modes nearest Γ also stand for the longer waves that the mesh misses, so their shares, and those of the lowest frequencies, depend on the mesh.", "Tunnelling between branches is in the conductivity, and is left out of the shares of the heat and of the medians.", "Wavevectors q are in the reciprocal axes of the conventional cell.", "The values leave out spin–orbit coupling.", "The remaining notes are on the crystal's structure and ground state.", "The gap of a halide in r²SCAN+rVV10 is typically 25 to 35% too narrow, by our tests.", "With spin–orbit coupling a gap in r²SCAN+rVV10 is usually too narrow, so it needn't be nearer the real one than the gap without."], "structure": {"cell": {"a": 8.691, "b": 5.059, "c": 10.067}, "sites": [["Ba", "4c", 0.2298, 0.25, 0.1252], ["I", "4c", 0.4716, 0.25, 0.8303], ["Br", "4c", 0.3561, 0.25, 0.4341]], "relaxed_in": "r²SCAN+rVV10", "starting_structure": "a calculated one from the Materials Project"}, "values": {"conductivity_W_per_m_K": 1.1, "conductivity_by_axis_W_per_m_K": {"a": 1.1, "b": 1.1, "c": 1.2}, "isotopically_pure_conductivity_W_per_m_K": 1.1, "conductivity_in_100_nm_grains_W_per_m_K": 0.98, "conductivity_by_axis_within_one_100_nm_grain_W_per_m_K": {"a": 0.97, "b": 0.93, "c": 1.0}, "frequency_below_which_heat_is_carried_in_100_nm_grains_cm-1": {"50%": 41, "90%": 85}, "percent_of_heat_by_the_lowest_three_branches_in_100_nm_grains": 53, "lattice_thermal_diffusivity_mm2_per_s": 1.0, "isochoric_heat_capacity_MJ_per_m3_K": 1.11, "heat_carriers": {"median_free_path_nm": 10, "median_speed_km_per_s": 1.5, "median_lifetime_ps": 6.3, "percent_of_heat_capacity_that_carries_half_the_heat": 3.2}, "frequency_below_which_heat_is_carried_cm-1": {"50%": 38, "90%": 81}, "percent_of_heat_by_frequency_cm-1": {"0 to 20": 17, "20 to 30": 18, "30 to 40": 18, "40 to 50": 16, "50 to 60": 10, "60 to 70": 5, "70 to 80": 4, "80 to 90": 4, "90 to 100": 3, "over 100": 4}, "percent_of_heat_by_branch": {"1": 20, "2": 15, "3": 23, "4": 6, "5": 7, "6": 3, "7 to 36": 26}, "modes_that_carry_the_most_heat": [{"branch": 3, "at": "q = (1/7, 1/13, 1/7)", "equivalent_wavevectors": 8, "frequency_cm-1": 28, "speed_km_per_s": 3.0, "lifetime_ps": 12, "percent_of_heat": 1.9}, {"branch": 3, "at": "q = (0, 0, 1/7)", "equivalent_wavevectors": 2, "frequency_cm-1": 15, "speed_km_per_s": 3.1, "lifetime_ps": 36, "percent_of_heat": 1.6}, {"branch": 3, "at": "q = (1/7, 0, 1/7)", "equivalent_wavevectors": 4, "frequency_cm-1": 22, "speed_km_per_s": 3.0, "lifetime_ps": 19, "percent_of_heat": 1.6}, {"branch": 3, "at": "q = (0, 1/13, 1/7)", "equivalent_wavevectors": 4, "frequency_cm-1": 22, "speed_km_per_s": 3.1, "lifetime_ps": 18, "percent_of_heat": 1.5}, {"branch": 3, "at": "q = (1/7, 0, 0)", "equivalent_wavevectors": 2, "frequency_cm-1": 16, "speed_km_per_s": 2.9, "lifetime_ps": 30, "percent_of_heat": 1.5}, {"branch": 3, "at": "q = (0, 1/13, 0)", "equivalent_wavevectors": 2, "frequency_cm-1": 15, "speed_km_per_s": 2.8, "lifetime_ps": 34, "percent_of_heat": 1.4}, {"branch": 3, "at": "q = (1/7, 1/13, 0)", "equivalent_wavevectors": 4, "frequency_cm-1": 23, "speed_km_per_s": 3.0, "lifetime_ps": 14, "percent_of_heat": 1.3}, {"branch": 1, "at": "q = (1/7, 1/13, 1/7)", "equivalent_wavevectors": 8, "frequency_cm-1": 13, "speed_km_per_s": 1.6, "lifetime_ps": 24, "percent_of_heat": 1.0}], "heat_capacity_weighted_anharmonic_linewidth_percent_of_frequency": 2.4, "cubic_forces_at_classical_thermal_displacements_percent_of_harmonic": 22, "four_phonon_percent_of_heat_carrying_phonons_scattering": 12, "tunnelling_percent_of_conductivity": 11}, "ground_state": {"method": "r²SCAN+rVV10", "program": "dft", "energy_above_hull_meV_per_atom": 0, "magnetic_order": "none"}, "notes_on_the_results": {"notes": ["The conductivity would be 14% higher without four-phonon scattering, and unchanged in the relaxation-time approximation.", "Our own correction for the longest sound waves, which phono3py's mesh samples poorly, gives 7% of the conductivity.", "The grains' walls are taken to scatter every phonon. The conductivity in grains includes 0.12 W/(m K) of tunnelling, which was calculated again with the walls' scattering added to the modes' widths. The values by axis within one grain include tunnelling.", "Tunnelling isn't calculated again for the mean values without four-phonon scattering and with one isotope of each element, but is held at 0.12 W/(m K).", "By the fitted force constants, the lowest optical mode at Γ is 48 cm⁻¹, moving the atoms mostly along c, with 72% of its kinetic energy on Ba, 17% on I and 11% on Br; and the lowest mode of the waves that double the cell, at q = (0, 0, 1/2), is 28 cm⁻¹, moving the atoms mostly along a, with 41% of its kinetic energy on Ba, 37% on I and 22% on Br. Under 40 cm⁻¹ the fit can be off by tens of cm⁻¹, and can hide a weak instability. A mode can be low because its atoms are heavy, so these shares needn't show which atom is held most loosely.", "A separate calculation of its harmonic spectrum, by frozen waves, found no imaginary mode at its own wavevectors."]}, "run_times": {"this_property": ["Drawing of randomly displaced supercells: 1 s on 4 vCPUs (AMD EPYC).", "r²SCAN+rVV10 single point, 112 runs: from 6 s (36 atoms, 4 k-points) to 37 s (60 atoms, 4 k-points) on 16 vCPUs, summing to 33 min.", "r²SCAN+rVV10 single point, 10 runs: from 20 s (36 atoms, 3 k-points) to 30 s (60 atoms, 1 k-point) on 4 vCPUs (Intel Xeon), summing to 3.8 min.", "r²SCAN DFPT permittivity and Born charges with their ground state (12 atoms, 24 k-points, further k-points of its own for the field's response): 32 s on 4 vCPUs (Intel Xeon 6975P-C).", "phono3py and FourPhonon, phonon Boltzmann transport with three-phonon scattering and randomly sampled four-phonon processes, after a fit of force constants to given forces (12 atoms, 637 three-phonon q-points): 2.9 min on 16 vCPUs (AMD EPYC).", "Together these used 9.8 vCPU-hours."]}}